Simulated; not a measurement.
{"formula": "Fe6Ga2Al", "space_group": "C2/m", "property": "plasma frequency and Fermi velocity", "method": {"name": "r²SCAN", "program": "The DFT code and BoltzTraP2 26.3.1", "known_error": "In our tests on 28 metals, its plasma frequencies missed the measured ones by 13% in the median and were mostly too high, most of all in the magnets Fe and FeSn, at 1.7 and 2.6 times the measured."}, "notes": ["BoltzTraP2 interpolated the bands from 1412 irreducible k-points. The sums over the Fermi surface are at 300 K, without spin–orbit coupling. The plasma frequency is Drude's, unscreened. All electrons are taken to have one mean free path λ, which isn't calculated. Correlations that make electrons heavier are left out.", "These are the figures of the magnetic order that is given, and can change much with that order.", "The remaining notes are on the crystal's structure and ground state.", "r²SCAN puts the magnetic metals Cr, Fe and Co too low in energy beside many of their compounds, so one that has been made can seem unstable, most of all where that element is among its competing phases.", "r²SCAN can give a metal moments that are too large, or that the real one lacks, and can choose the wrong order."], "structure": {"cell": {"a": 4.493, "b": 13.126, "c": 4.317, "beta": 117.72}, "sites": [["Fe", "4i", 0.3528, 0, 0.1753], ["Fe", "8j", 0.1578, 0.3318, 0.3321], ["Ga", "4g", 0, 0.1601, 0], ["Al", "2c", 0, 0, 0.5]], "relaxed_in": "r²SCAN", "starting_structure": "a calculated one from the Alexandria database"}, "values": {"plasma_frequency_eV": 5.23, "rms_fermi_velocity_1e5_m_per_s": 6.37, "resistivity_times_mean_free_path_1e-16_ohm_m2": 13.5, "lowest_plasma_frequency_eV": 4.28, "highest_plasma_frequency_eV": 5.77, "resistivity_times_mean_free_path_along_best_axis_1e-16_ohm_m2": 11.4, "resistivity_times_mean_free_path_along_worst_axis_1e-16_ohm_m2": 19.0, "spin_polarisation_of_current_percent": 75}, "ground_state": {"method": "r²SCAN", "program": "dft", "energy_above_hull_meV_per_atom": 35, "magnetic_order": "ferromagnetic"}, "notes_on_the_results": {"notes": ["The plasma frequency is 5.77 eV at 3° from the normal to the ab plane, 5.53 at 3° from a and 4.28 along b, with a root mean square of 5.23.", "The resistivity times λ is 11.4 × 10⁻¹⁶ Ω m² at 4° from c, 12.2 at 4° from the normal to the bc plane and 19.0 along b, with a harmonic mean of 13.5.", "The mean plasma frequency is 4.90 eV for the majority spin and 1.84 eV for the minority spin, which add in squares. In these sums the two spins have 0.14 and 0.18 states per eV and atom, with root-mean-square velocities of 8.94 and 3.00 × 10⁵ m/s. With one relaxation time, the current's spin polarisation is 75%, in favour of the majority spin."]}, "run_times": {"this_property": ["r²SCAN single point with band energies, 8 runs (9 atoms, 864 k-points, spin-polarised): from 22 s to 40 s (both of those: bands at 320 k-points) on 16 vCPUs (AMD EPYC), summing to 4.3 min.", "BoltzTraP2, band interpolation and Boltzmann transport, 3 runs (9 atoms, 12 bands): from 23 s (564 irreducible k-points) to 29 s (1,412 irreducible k-points) on 4 vCPUs (AMD EPYC), summing to 76 s.", "Together these used 74 vCPU-minutes."]}}